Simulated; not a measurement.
{"formula": "Y2Ta4In3C3", "space_group": "C2/c", "property": "orbital make-up of the electronic states", "method": {"name": "r²SCAN, with Löwdin's projections of the states", "program": "our DFT code", "known_error": "In our tests on 61 crystals, our DFT code and VASP agreed within 0.05 eV on a centre and 1 point on a share nine times in ten, but another choice of orbitals often changes a share by 10 to 60% of itself, and typically moves a centre by 0.1 eV, or by 0.3 for an early metal's d and 0.7 for a metal's p."}, "notes": ["Our DFT code projects the states on free atoms' orbitals, made orthogonal by Löwdin's method, and our own script averages over energy, so counts and shares are approximate.", "A shell's centre is the mean energy of the middle 80% of its filled states, over all its element's atoms, and its marks are the means around their 10% and 90% points. Its count includes its share of the bonds, so a formally empty shell has one too.", "Energies are from the Fermi level, and states are counted down to −17 eV. A shell may have gaps between its marks, so its centre is a mean and needn't be a level. Weight in a distant band can pull a mark far out, and the centre too.", "Densities of states are of both spins, and are converged to about 5%, except beside narrow peaks and in dips. Those at the Fermi level are averaged over about 0.1 eV, so beside a steep edge they take in its tail.", "The rest of the states lies in shells that aren't named, such as most elements' outer s, or in no orbital, as between the atoms. Most metals' empty p shells aren't projected on, so their neighbours' counts and shares take in part of that weight.", "The d shell of Y is wide enough to take in part of the neighbours' states, so its weight in the filled states and at the Fermi level can be too high.", "These states are calculated without spin–orbit coupling, which would split In 5p and Ta 5d."], "structure": {"cell": {"a": 10.022, "b": 5.772, "c": 14.765, "beta": 103.41}, "sites": [["Y", "8f", 0.0403, 0.0783, 0.8908], ["Ta", "8f", 0.1086, 0.401, 0.0725], ["Ta", "8f", 0.233, 0.425, 0.4275], ["In", "4e", 0, 0.4601, 0.25], ["In", "8f", 0.2293, 0.1433, 0.2533], ["C", "4c", 0.25, 0.25, 0], ["C", "8f", 0.0873, 0.2622, 0.5]], "relaxed_in": "r²SCAN", "starting_structure": "a calculated one from the Open Quantum Materials Database"}, "values": {"filled_shells": {"Y 4d": {"electrons_per_atom": 2.1, "centre_eV": -2.82, "lower_mark_eV": null, "upper_mark_eV": -0.5}, "Ta 5d": {"electrons_per_atom": 3.8, "centre_eV": -3.2, "lower_mark_eV": null, "upper_mark_eV": -0.7}, "In 5s": {"electrons_per_atom": 1.0, "centre_eV": -6.51, "lower_mark_eV": -9.1, "upper_mark_eV": -2.9}, "In 5p": {"electrons_per_atom": 2.4, "centre_eV": -3.3, "lower_mark_eV": null, "upper_mark_eV": -1.1}, "C 2p": {"electrons_per_atom": 3.3, "centre_eV": -4.28, "lower_mark_eV": -5.8, "upper_mark_eV": -2.7}}, "states_at_the_fermi_level_per_eV_per_atom": 0.39, "mean_states_per_eV_per_atom_in_ranges_from_the_fermi_level": {"−1.5 to 0 eV": 0.35, "−0.3 to 0 eV": 0.34, "0 to 0.3 eV": 0.44, "0 to 1.5 eV": 0.45}, "shares_at_the_fermi_level_percent": {"Ta 5d": 54, "Y 4d": 23, "In 5p": 11, "C 2p": 5, "In 5s": 3, "the rest": 5}, "states_at_the_fermi_level_per_eV_per_atom_of_its_element": {"Y 4d": 0.55, "Ta 5d": 0.63, "In 5s": 0.043, "In 5p": 0.17, "C 2p": 0.072}}, "ground_state": {"method": "r²SCAN", "program": "our DFT code", "energy_above_hull_meV_per_atom": 92, "magnetic_order": "none"}, "notes_on_the_results": {"notes": ["Part of Y 4d lies far down, among the s bands, which pull its lower mark down to −8.4 eV, so that isn't given as a value.", "Part of Ta 5d lies far down, among the s bands, which pull its lower mark down to −7.9 eV, so that isn't given as a value.", "Part of In 5p lies far down, among the s bands, which pull its lower mark down to −7.6 eV, so that isn't given as a value.", "Within 1.5 eV of the Fermi level the density of states, per eV and atom and averaged over about 0.1 eV, is highest (0.54) at +1.15 eV. Within 1.5 eV of the Fermi level it is lowest (0.26) at −0.30 eV."]}, "run_times": {"this_property": ["Our DFT code, r²SCAN single point with density of states (24 atoms, 7×7×7 k-mesh, 14×14×14 k-mesh for the density of states): 7.8 min on 16 vCPUs (Intel Xeon)."]}}